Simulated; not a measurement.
{"formula": "Ta3CuAl2C", "space_group": "Fd-3m", "property": "relaxed structure and formation energy", "method": {"name": "r²SCAN", "program": "dft", "known_error": "On alloys and other crystals with few anions or none in our tests, it missed measured formation enthalpies by 0.05 eV per atom and volumes by 1.5% on average. Its competing phases and elements may have used any of our builds. Put on one zero, their energies agreed within 0.13 meV per atom in nine of ten, but about one magnetic run in fifty ended in another state."}, "notes": ["A learned potential took the relaxation's first steps, and DFT finished it. No distortion of lower symmetry was looked for, except any that an order of spins or orbitals brings, so the crystal may be unstable against one.", "The values with spin–orbit coupling rest on a further run, with no atom moved. All the others leave it out.", "The hull is built from a list of measured and predicted phases of these elements, in the same method. Most of those were relaxed by a learned potential and then loosely by DFT, which in a few left the potential's cell as it was.", "In our tests the cohesive energies of 22 transition metals missed by 0.4 eV per atom on average, and a compound carries its elements' errors in proportion.", "The states at the Fermi level are averaged over about 0.1 eV.", "Our list of phases has no other structure of this formula, so none was compared."], "values": {"formation_energy_eV_per_atom": -0.53, "energy_above_hull_meV_per_atom": 0, "cohesive_energy_eV_per_atom": 6.61, "band_gap_eV": 0.0, "states_at_fermi_level_per_eV_per_atom": 0.33, "unenhanced_sommerfeld_coefficient_mJ_per_K2_per_mol_of_atoms": 0.77, "density_g_per_cm3": 11.3, "volume_Å3_per_atom": 14.12, "magnetic_order": "none", "formation_energy_with_spin_orbit_eV_per_atom": -0.536, "band_gap_with_spin_orbit_eV": 0.0, "states_at_fermi_level_with_spin_orbit_per_eV_per_atom": 0.32, "dimensions_of_bonding": 3, "is_polar": false, "nearest_neighbours_Å": {"Ta–C": 2.17, "Cu–Al": 2.52}, "neighbours": {"Ta": "2 C at 2.17 Å (143° apart), 4 Al (2 at 2.75 and 2 at 3.05 Å), 8 Ta (4 at 3.02 and 4 at 3.11 Å) and 2 Cu at 3.04 Å", "Cu": "6 Al at 2.52 Å and 6 Ta at 3.04 Å [icosahedron]", "Al": "3 Cu at 2.52 Å, 3 Al at 2.74 Å and 6 Ta (3 at 2.75 and 3 at 3.05 Å)", "C": "6 Ta at 2.17 Å [CTa₆ octahedron]"}, "lowest_mixture_of_other_formulas": [{"formula": "Ta2CuAl3", "space_group": "P6_3/mmc", "share_of_atoms": 0.481, "formation_energy_eV_per_atom": -0.424, "structure_is_from": "Alexandria"}, {"formula": "Ta2C", "space_group": "P-3m1", "share_of_atoms": 0.324, "formation_energy_eV_per_atom": -0.698, "structure_is_from": "the Materials Project"}, {"formula": "Ta3AlC2", "space_group": "P6_3/mmc", "share_of_atoms": 0.104, "formation_energy_eV_per_atom": -0.653, "structure_is_from": "the Materials Project"}, {"formula": "Cu9Al4", "space_group": "P-43m", "share_of_atoms": 0.091, "formation_energy_eV_per_atom": -0.23, "structure_is_from": "the Materials Project"}], "energy_above_that_mixture_meV_per_atom": -11}, "structure": {"origin_choice": 2, "cell": {"a": 11.651}, "sites": [["Ta", "48f", 0.4416, 0.125, 0.125], ["Cu", "16c", 0, 0, 0], ["Al", "32e", 0.2082, 0.2082, 0.2082], ["C", "16d", 0.5, 0.5, 0.5]], "relaxed_in": "r²SCAN", "before_relaxation": {"source": "a guess, made by putting other elements into another crystal's structure, and relaxing or resizing it with learned potentials", "space_group": "Fd-3m", "origin_choice": 2, "cell": {"a": 11.621}, "sites": [["Ta", "48f", 0.4395, 0.125, 0.125], ["Cu", "16c", 0, 0, 0], ["Al", "32e", 0.208, 0.208, 0.208], ["C", "16d", 0.5, 0.5, 0.5]]}}, "notes_on_the_results": {"notes": ["The formation energy is relative to bcc Ta, fcc Cu, fcc Al and graphite.", "The relaxed crystal is itself among the listed phases, one built by analogy with a form of Ta₃CoAl₂C.", "No lower state came from starting with parallel spins."]}, "run_times": {"relaxation_and_ground_state": ["The learned potential PET-MAD, first guess at the structure, which DFT may not use (28 atoms): 10 s on 4 vCPUs (AMD EPYC).", "r²SCAN single point, 3 runs (28 atoms): from 10 s (5×5×5 k-mesh, light settings) to 18 s (6×6×6 k-mesh) on 4 vCPUs (AMD EPYC), summing to 46 s.", "r²SCAN single point, 2 runs (28 atoms, 5×5×5 k-mesh, spin-polarised, light settings): 9 s each on 16 vCPUs (AMD EPYC).", "r²SCAN relaxation (28 atoms, 5×5×5 k-mesh, 5 steps): 8 s on 16 vCPUs (AMD EPYC).", "r²SCAN single point with band energies (28 atoms, 5×5×5 k-mesh, bands at 29 k-points): 11 s on 16 vCPUs (AMD EPYC).", "r²SCAN single point with density of states (28 atoms, 4×4×4 k-mesh, 8×8×8 k-mesh for the density of states): 10 s on 16 vCPUs (AMD EPYC).", "r²SCAN+SOC single point with density of states (28 atoms, 4×4×4 k-mesh, 8×8×8 k-mesh for the density of states): 34 s on 16 vCPUs (AMD EPYC).", "Together these used 25 vCPU-minutes."]}}